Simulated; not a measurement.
{"subject": "Diffusion of one Mn adatom on Ni(111) under 3% of biaxial tension", "series": ["Adatoms on Ni(111) under 3% of biaxial tension, in which the adatom changes", "Mn adatoms on Ni(111), under strain, in which the biaxial strain changes"], "substrate": "The cell has Ni₆₄ and one adatom, in 10.35 × 10.35 Å at 60°, and is 22.0 Å high. It was cut from the fcc crystal (a = 3.554 Å in RPBE), with close-packed rows along x, and its lowest 32 atoms are held. In RPBE the slab's moments of over 0.3 μB are all parallel. The clean slab was relaxed in each semilocal method, also from one random shake, which found nothing lower by over 0.02 eV. No other reconstruction was tried, whatever the real face does.", "method": {"RPBE": "Plane-wave PAW in the DFT code, with a cutoff of 420 eV (the middle of a smooth one), 3 × 3 k-points centred on Γ, Gaussian smearing of 0.15 eV extrapolated to zero, and a dipole correction. Spin is collinear, with a free moment. Each site and saddle is converged to 0.03 eV/Å on DFT's own forces, and each saddle's DFT curvature along its path is negative or nearly zero, unless a doubt says otherwise. Forces had an SCF tolerance of 1e-6 eV an atom, which is looser than the default. Each energy had the default, and the program's search for lower electronic states. In a magnetic slab that search keeps the order of the slab's moments.", "r²SCAN+rVV10": "Converged in the same way at its own lattice constant (-2.5%), with a cutoff of 510 eV. Its points began at RPBE's, and it had no search of its own for other sites or paths.", "search": "The learned potential PET-OMat-S v1.0.0, corrected to this case's 10 RPBE points, proposed the structures. From 6 unlike places it found 2 sites and traced 2 paths between sites, and 4 exchanges with one surface atom, of which DFT followed the lowest if it came within about 0.6 eV of the hops. Every energy here is DFT's, but which sites a saddle joins, and the stability of each point in other directions, rest on that corrected potential. An exchange that DFT didn't follow can still end far below the adatom's lowest site.", "left_out": "The energies have no zero-point or thermal part, and no spin–orbit coupling. The cell is neutral, and the surface has no defects but those named."}, "known_errors": ["No measurement on a strained, capped, alloyed or partly covered metal was compared. Against 87 measured barriers on flat faces, mostly of metals, r²SCAN+rVV10's median error is 26% (0.08 eV), more often too high than too low, which misses our mark of 20%. Between cases that share an adatom or a substrate and differ by over 0.1 eV, it has the right order in 169 of 186 pairs, with a mean error of 47% of the mean difference. The measurements have errors too, and those of different laboratories sometimes differ severalfold. On the 67 that all three have, the median errors are 25% in r²SCAN+rVV10, 26% in PBEsol and 19% in RPBE.", "Against 26 measured adsorption energies of metal atoms, nearly all on metals, r²SCAN+rVV10's median error is 26% (0.53 eV; always guessing the measured median gives 15%), and it binds too strongly in 21. That misses our mark of 10%.", "A harder search from other starts, begun on another potential, was made for 24 random cases of this sort. It changed none of 31 barriers by over 0.03 eV, and 2 more had a value in only one of the searches. Rearranged structures are only met by chance, and it met one over 0.1 eV below the usual search's lowest in 1 of those cases. In one its lowest site was 1.6 eV (20%) higher.", "In 15 random cases on flat metals, two more layers with a finer k-mesh and more vacuum changed barriers by a mean of 0.01 eV (2% of their mean size) and at most 0.03 eV, and adsorption energies by a mean of 0.04 eV (1% or less of their mean size) and at most 0.14 eV. In 1 case the larger cell gave no barrier. In one more the two cells' lowest sites were unlike structures, 2.8 eV apart.", "In 11 random cases on flat metals, a wider cell changed barriers by a mean of 0.01 eV (3% of their mean size) and at most 0.07 eV, and adsorption energies by a mean of 0.04 eV (1% of their mean size) and at most 0.11 eV. In one more the two cells' lowest sites were unlike structures, 1.1 eV apart."], "meanings": "An adsorption energy is from the clean slab and the free atom, and is negative where the atom binds. A barrier for hopping is the highest saddle on the lowest route that was found from the adatom's lowest site to a copy of it, less that site's energy. A structure counts as rearranged, and not as a site, if an atom of the slab has left its place, or if the adatom lies over 2 Å below where it would touch the slab from above (by covalent radii).", "energies_eV": {"barrier for hopping, in the easiest direction": {"RPBE": 0.071, "r²SCAN+rVV10": 0.077}, "adsorption energy": {"RPBE": -2.906, "r²SCAN+rVV10": -3.389}}, "rates_per_second": {"about": "At 25, 100, 250 and 400 °C, for crossing one copy of that saddle from the site that its barrier counts from, by transition-state theory with no tunnelling or recrossing. Every method takes RPBE's prefactors, which treat the adatom alone, on a held slab, as a quantum harmonic oscillator. The prefactors haven't been checked against measurements, and an error of 0.1 eV in a barrier changes a rate 49-fold at 25 °C and 5.6-fold at 400 °C.", "hopping, in the easiest direction": {"prefactor": "1.9e12, 1.9e12, 1.9e12, 1.9e12 (from vibrations of 2.5, 2.5 and 5.8 THz at the site, and 3.3 and 5.8 THz across the saddle)", "RPBE": "1.2e11, 2.1e11, 3.9e11, 5.5e11", "r²SCAN+rVV10": "9.4e10, 1.7e11, 3.4e11, 5.0e11"}}, "routes_in_RPBE": {"barrier for hopping, in the easiest direction": "Routes of this height span the whole plane. On the corrected potential one of them has 2 moves, of 1.5 and 1.5 Å, and advances by (1.3, 2.2) Å."}, "sites_and_saddles_in_RPBE": {"lowest site": {"place": "an hcp hollow (above an atom of the second layer)", "nearest_neighbours_A": "1 Ni at 2.41, 2 Ni at 2.42", "height_over_the_clean_slab's_outermost_atom_A": 1.86, "most_displaced_atom_of_the_slab": "Ni, by 0.05 Å", "adatom's_Bader_charge_e": 0.49, "adatom's_Hirshfeld_moment_muB_along_the_top_layer's": 4.36, "change_in_the_work_function_eV": -0.59, "atoms_around_the_adatom_A": "Mn 0.00 0.00 0.00; Ni -1.34 0.77 -1.86; Ni 1.34 0.77 -1.86; Ni 0.00 -1.55 -1.86; Ni 0.00 2.97 -1.83; Ni -2.58 -1.49 -1.84; Ni 2.58 -1.49 -1.84; Ni 0.00 0.00 -3.85"}, "saddle of the hop": {"energy_over_the_lowest_site_eV": 0.071, "place": "a bridge", "nearest_neighbours_A": "2 Ni at 2.35, 1 Ni at 2.76", "height_over_the_clean_slab's_outermost_atom_A": 1.87, "most_displaced_atom_of_the_slab": "Ni, by 0.09 Å", "adatom's_Bader_charge_e": 0.49, "adatom's_Hirshfeld_moment_muB_along_the_top_layer's": 4.4, "change_in_the_work_function_eV": -0.6, "adatom's_rough_share_of_the_motion_along_the_path": 0.98, "atoms_around_the_adatom_A": "Mn 0.00 0.00 0.00; Ni -1.37 -0.11 -1.90; Ni 1.38 -0.11 -1.90; Ni 0.00 2.08 -1.81; Ni 0.00 -2.30 -1.81; Ni -2.59 2.14 -1.86; Ni 2.60 2.14 -1.86; Ni 0.00 -0.86 -3.87; Ni -2.59 -2.36 -1.86; Ni 2.60 -2.36 -1.86"}, "other site 1": {"energy_over_the_lowest_site_eV": 0.041, "place": "an fcc hollow (above no atom of the second layer)", "nearest_neighbours_A": "3 Ni at 2.42", "height_over_the_clean_slab's_outermost_atom_A": 1.89, "most_displaced_atom_of_the_slab": "Ni, by 0.03 Å", "adatom's_Bader_charge_e": 0.49, "adatom's_Hirshfeld_moment_muB_along_the_top_layer's": 4.38, "change_in_the_work_function_eV": -0.61, "atoms_around_the_adatom_A": "Mn 0.00 0.00 0.00; Ni 0.00 1.52 -1.89; Ni 1.32 -0.76 -1.89; Ni -1.32 -0.76 -1.89; Ni -2.58 1.49 -1.87; Ni 2.58 1.49 -1.87; Ni 0.00 -2.98 -1.87; Ni 1.29 0.75 -3.88; Ni -1.29 0.75 -3.88; Ni 0.00 -1.49 -3.88"}}, "clean_surface": {"work_function_eV": {"RPBE": 4.76, "r²SCAN+rVV10": 4.82}, "top_layer's_d_band_centre_from_the_Fermi_level_eV": {"RPBE": {"Ni": -1.34}}, "largest_Hirshfeld_moment_of_an_atom_muB": {"RPBE": 0.72, "r²SCAN+rVV10": 0.87}}, "free_atom": {"moment_muB": {"RPBE": 5.0, "r²SCAN+rVV10": 5.0}}, "run_times": ["r²SCAN+rVV10 relaxation of a bulk metal in the DFT code (1 atoms): 9 s on 8 vCPUs (AMD EPYC).", "r²SCAN+rVV10 relaxation of a clean slab (64 atoms): 674 s on 16 vCPUs (AMD EPYC).", "RPBE relaxation of a bulk metal in the DFT code (1 atoms): 8 s on 8 vCPUs (AMD EPYC).", "RPBE relaxation of a clean slab, 2 runs (64 atoms): 36 to 296 s each on 16 vCPUs (AMD EPYC, AMD EPYC 9755).", "search for sites and paths on the learned potential PET-OMat-S v1.0.0 (65 atoms): 109 s on 8 vCPUs (AMD EPYC).", "RPBE single points that steer the search in the DFT code, 3 runs (65 atoms): 14 to 19 s each on one H100.", "search for sites and paths on the learned potential PET-OMat-S v1.0.0, corrected to the DFT points so far, 2 runs (65 atoms): 112 to 159 s each on 8 vCPUs (AMD EPYC).", "RPBE points that settle a minimum, and its search for lower states, in the DFT code, 2 runs (65 atoms): 30 to 44 s each on one H100.", "RPBE points that settle a saddle, and its search for lower states, in the DFT code (65 atoms): 31 s on one H100.", "RPBE single point of a clean slab, with the search for lower states, in the DFT code (64 atoms): 184 s on 16 vCPUs (AMD EPYC).", "RPBE states of a free atom in the DFT code (1 atoms): 13 s on 8 vCPUs (AMD EPYC).", "RPBE single points for the adatom's vibrations in the DFT code, 2 runs (65 atoms): 27 to 34 s each on one H100.", "r²SCAN+rVV10 single point of a clean slab, with the search for lower states, in the DFT code (64 atoms): 1,028 s on 16 vCPUs (AMD EPYC).", "r²SCAN+rVV10 states of a free atom in the DFT code (1 atoms): 39 s on 8 vCPUs (AMD EPYC).", "r²SCAN+rVV10 points that settle a minimum, and its search for lower states, in the DFT code, 2 runs (65 atoms): 52 to 58 s each on one H100.", "r²SCAN+rVV10 points that settle a saddle, and its search for lower states, in the DFT code (65 atoms): 58 s on one H100."]}